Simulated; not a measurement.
{"material": "ScSe on diamond(110)", "family": "contacts to diamond", "design": {"semiconductor": "diamond", "face": "(110)", "contact": "ScSe", "termination": null}, "name": "ScSe on diamond(110)", "semiconductor": "diamond", "semiconductor_face": "(110)", "contact": "ScSe", "contact_structure": "relaxed from COD 1537916", "contact_space_group": "Fm-3m", "spin": "none, so any magnetic order is left out", "terminating_element": null, "segregated_element": null, "method": "Periodic cells of alternating semiconductor and contact, each with two interfaces and its own orientation of the contact, which takes the strain. The learned potential PET-MAD chose each cell's endings and arrangement. Our DFT code then relaxed all but the semiconductor's middle in r²SCAN (PAW, 480 eV). A barrier joins r²SCAN's Fermi level to the bulk's HSE06 band edges through the electrostatic potential in that middle, with spin–orbit coupling in the valence edge. It and the interface energy are means of the cell's two interfaces. The interface energy is against the bulk semiconductor and the strained contact, whose strain energy is the learned potential's, at the chemical potentials given, which are in the middle of any range that is left free, and against the pure element for any added atoms. That with no reservoir has each cell at the potentials that favour it least, of those that the two crystals allow. A relaxation has settled once its forces are under 0.12 eV/Å and the next step promises under 0.03 eV, or once they are under 0.35 eV/Å and two steps have gained under 0.03 eV.", "check_against_measurements": {"summary": "This method failed its comparison with measurements on such contacts. Against published hole barriers of 38 contacts on bare or terminated diamond, it was 0.62 eV off (root mean square), and 0.31 eV too high on average. The difference between two contacts or terminations was 0.66 eV off, which ties with the 0.67 eV of predicting none. Compounds and interface energies are unchecked. That comparison came before terminated faces were made to keep their order, and a rerun of most of those cases was no better. The calculated gap is 5.30 eV, against a measured 5.47 (as quoted by Baumann and Nemanich, Journal of Applied Physics 83, 2072, 1998). So these values are this method's, and aren't known to be a real contact's.", "properties": {}}, "notes": ["with one cell, the barrier is that of the arrangement found, and another search could give a different one", "every interface is clean and at 0 K; the search lets the outer 3 to 4 Å of each crystal mix, which for a reactive metal can take up most or all of the contact, as that may be only 11 Å thick", "the search is short and can miss the lowest arrangement, and the barriers have no image lowering or band bending", "the k-mesh is shifted to leave out the zone's centre, so states at a band's very edge aren't sampled; a negative barrier means that the Fermi level lies in the band, and its size is rough", "VASP supplied the band edges' small steps from the k-mesh to the true extrema, and the spin–orbit shift"], "electron_barrier_eV": 4.31, "hole_barrier_eV": 0.99, "hse06_band_gap_eV": 5.3, "interface_energy_J_per_m2": 3.39, "interface_energy_with_no_reservoir_J_per_m2": 4.48, "values_are": "means over the cells", "cells_without_a_result": 0, "barrier_standard_error_eV": 0.14, "barrier_standard_error_is": "from the 0.14 eV by which such a contact's cells usually scatter", "chemical_potentials_against_the_elements_eV": {"C": 0.0, "Sc": -1.82, "Se": -1.82}, "cells": [{"contact_face": "(111)", "contact_strains_percent": [6.5, -2.2], "area_angstrom2": 53.8, "formula": "C144Sc20Se16", "electron_barrier_eV": 4.31, "hole_barrier_eV": 0.99, "interface_energy_J_per_m2": 3.39, "k_mesh": [4, 4, 1], "largest_force_eV_per_angstrom": 0.336, "relaxation_settled": true, "thickest_mixed_layer_angstrom": 0.0, "contact_atoms": 36, "contact_atoms_over_3.6_angstrom_from_the_semiconductors": 20, "structure_from_the_learned_potential": {"lattice_angstrom": [[0.0, 7.121, 0.0], [-7.553, 0.0, 0.0], [0.296, -2.481, 29.83]], "species": ["Sc", "Sc", "Sc", "Sc", "Se", "Se", "Se", "Se", "Sc", "Sc", "Sc", "Sc", "C", "C", "C", "C", "C", "C", "C", "C", "C", "C", "C", "C", "C", "C", "C", "C", "C", "C", "C", "C", "C", "C", "C", "C", "C", "C", "C", "C", "C", "C", "C", "C", "C", "C", "C", "C", "C", "C", "C", "C", "C", "C", "C", "C", "C", "C", "C", "C", "C", "C", "C", "C", "C", "C", "C", "C", "C", "C", "C", "C", "C", "C", "C", "C", "C", "C", "C", "C", "C", "C", "C", "C", "C", "C", "C", "C", "C", "C", "C", "C", "C", "C", "C", "C", "C", "C", "C", "C", "C", "C", "C", "C", "C", "C", "C", "C", "C", "C", "C", "C", "C", "C", "C", "C", "C", "C", "C", "C", "C", "C", "C", "C", "C", "C", "C", "C", "C", "C", "C", "C", "C", "C", "C", "C", "C", "C", "C", "C", "C", "C", "C", "C", "C", "C", "C", "C", "C", "C", "C", "C", "C", "C", "C", "C", "Sc", "Sc", "Sc", "Sc", "Se", "Se", "Se", "Se", "Sc", "Sc", "Sc", "Sc", "Se", "Se", "Se", "Se", "Sc", "Sc", "Sc", "Sc", "Se", "Se", "Se", "Se"], "cartesian_positions_angstrom": [[-2.521, 5.046, -11.907], [-4.453, 1.424, -11.88], [-0.584, 1.42, -11.879], [-6.296, 4.98, -11.836], [-2.522, 2.676, -10.383], [-4.374, 6.209, -10.265], [-0.668, 6.211, -10.265], [-6.299, 2.643, -10.208], [-0.801, 3.816, -8.461], [-4.239, 3.815, -8.457], [-6.293, 0.118, -8.441], [-2.513, 0.611, -8.407], [-1.252, 1.824, -6.967], [-3.785, 1.817, -6.966], [-2.521, 2.693, -6.949], [-2.521, 6.159, -6.915], [-7.56, 6.193, -6.921], [-6.296, 5.379, -6.911], [-1.256, 5.354, -6.914], [-6.292, 1.797, -6.914], [-3.787, 5.36, -6.919], [-5.037, 6.194, -6.916], [-7.533, 2.625, -6.893], [-5.052, 2.625, -6.884], [-1.273, 0.885, -5.686], [-3.779, 0.878, -5.69], [-6.298, 4.425, -5.683], [-7.559, 0.017, -5.674], [-2.524, 0.007, -5.68], [-6.296, 0.883, -5.666], [-2.53, 3.565, -5.674], [-5.039, 0.014, -5.672], [-1.267, 4.431, -5.658], [-7.557, 3.56, -5.664], [-5.039, 3.563, -5.654], [-3.783, 4.441, -5.664], [-6.298, 5.341, -4.414], [-2.526, 2.671, -4.416], [-3.779, 1.777, -4.415], [-1.266, 1.785, -4.409], [-0.005, 6.236, -4.405], [-5.04, 6.236, -4.404], [-1.263, 5.341, -4.403], [-6.302, 1.78, -4.396], [-7.558, 2.673, -4.4], [-5.04, 2.664, -4.397], [-3.782, 5.342, -4.404], [-2.522, 6.234, -4.404], [0.0, 0.0, -3.147], [-1.259, 4.451, -3.147], [0.0, 3.561, -3.147], [-1.259, 0.89, -3.147], [-5.036, 0.0, -3.147], [-6.294, 4.451, -3.147], [-5.036, 3.561, -3.147], [-6.294, 0.89, -3.147], [-2.518, 0.0, -3.147], [-3.777, 4.451, -3.147], [-2.518, 3.561, -3.147], [-3.777, 0.89, -3.147], [-6.294, 1.78, -1.888], [0.0, 6.231, -1.888], [-6.294, 5.341, -1.888], [0.0, 2.67, -1.888], [-3.777, 1.78, -1.888], [-5.036, 6.231, -1.888], [-3.777, 5.341, -1.888], [-5.036, 2.67, -1.888], [-1.259, 1.78, -1.888], [-2.518, 6.231, -1.888], [-1.259, 5.341, -1.888], [-2.518, 2.67, -1.888], [-5.036, 3.561, -0.629], [-6.294, 0.89, -0.629], [-5.036, 0.0, -0.629], [-6.294, 4.451, -0.629], [-2.518, 3.561, -0.629], [-3.777, 0.89, -0.629], [-2.518, 0.0, -0.629], [-3.777, 4.451, -0.629], [0.0, 3.561, -0.629], [-1.259, 0.89, -0.629], [0.0, 0.0, -0.629], [-1.259, 4.451, -0.629], [-3.777, 5.341, 0.629], [-5.036, 2.67, 0.629], [-3.777, 1.78, 0.629], [-5.036, 6.231, 0.629], [-1.259, 5.341, 0.629], [-2.518, 2.67, 0.629], [-1.259, 1.78, 0.629], [-2.518, 6.231, 0.629], [-6.294, 5.341, 0.629], [-7.553, 2.67, 0.629], [-6.294, 1.78, 0.629], [-7.553, 6.231, 0.629], [-2.518, 0.0, 1.888], [-3.777, 4.451, 1.888], [-2.518, 3.561, 1.888], [-3.777, 0.89, 1.888], [0.0, 0.0, 1.888], [-1.259, 4.451, 1.888], [0.0, 3.561, 1.888], [-1.259, 0.89, 1.888], [-5.036, 0.0, 1.888], [-6.294, 4.451, 1.888], [-5.036, 3.561, 1.888], [-6.294, 0.89, 1.888], [-1.259, 1.78, 3.147], [-2.518, 6.231, 3.147], [-1.259, 5.341, 3.147], [-2.518, 2.67, 3.147], [-6.294, 1.78, 3.147], [-7.553, 6.231, 3.147], [-6.294, 5.341, 3.147], [-7.553, 2.67, 3.147], [-3.777, 1.78, 3.147], [-5.036, 6.231, 3.147], [-3.777, 5.341, 3.147], [-5.036, 2.67, 3.147], [-5.041, 3.559, 4.402], [-3.787, 4.456, 4.406], [-5.039, -0.002, 4.406], [-6.299, 0.89, 4.402], [-2.529, 3.558, 4.41], [-1.256, 0.893, 4.406], [-1.268, 4.455, 4.41], [-7.555, 7.115, 4.413], [-0.008, 3.561, 4.406], [-2.515, 0.002, 4.409], [-3.778, 0.888, 4.41], [-6.299, 4.45, 4.417], [-3.795, 5.345, 5.673], [-6.31, 1.792, 5.662], [-5.058, 2.668, 5.668], [-5.044, 6.229, 5.674], [-1.272, 1.786, 5.674], [-1.278, 5.354, 5.674], [-2.54, 6.226, 5.676], [-2.536, 2.656, 5.679], [-3.802, 1.797, 5.679], [-7.565, 6.222, 5.68], [-6.303, 5.36, 5.68], [-7.569, 2.666, 5.676], [-5.053, 0.04, 6.903], [-5.041, 3.591, 6.904], [-2.533, 0.027, 6.921], [-6.305, 0.857, 6.908], [-7.553, 0.042, 6.919], [-2.54, 3.603, 6.917], [-7.563, 3.579, 6.925], [-1.281, 4.411, 6.921], [-3.794, 4.412, 6.918], [-1.257, 0.85, 6.926], [-3.792, 0.868, 6.949], [-6.302, 4.419, 6.941], [-2.341, 2.008, 8.427], [-6.147, 2.462, 8.431], [-3.952, 6.026, 8.43], [-0.205, 5.568, 8.425], [-4.134, 3.456, 10.249], [-5.972, 7.015, 10.252], [-0.399, 3.407, 10.347], [-2.15, 6.97, 10.346], [-5.99, 4.666, 11.874], [-4.115, 1.104, 11.875], [-0.286, 1.075, 11.905], [-2.262, 4.641, 11.901], [-5.987, 2.352, 13.393], [-4.12, 5.914, 13.39], [-2.217, 2.328, 13.384], [-0.337, 5.886, 13.392], [-2.221, 7.154, 14.919], [-0.338, 3.575, 14.926], [-6.003, 7.142, 14.924], [-4.096, 3.588, 14.917], [-0.331, 1.266, 16.47], [-5.999, 4.802, 16.456], [-4.12, 1.269, 16.465], [-2.222, 4.858, 16.455]]}, "structure_relaxed_in_r2scan": {"lattice_angstrom": [[0.0, 7.121, 0.0], [-7.553, 0.0, 0.0], [0.306, -2.575, 29.812]], "species": ["Sc", "Sc", "Sc", "Sc", "Se", "Se", "Se", "Se", "Sc", "Sc", "Sc", "Sc", "C", "C", "C", "C", "C", "C", "C", "C", "C", "C", "C", "C", "C", "C", "C", "C", "C", "C", "C", "C", "C", "C", "C", "C", "C", "C", "C", "C", "C", "C", "C", "C", "C", "C", "C", "C", "C", "C", "C", "C", "C", "C", "C", "C", "C", "C", "C", "C", "C", "C", "C", "C", "C", "C", "C", "C", "C", "C", "C", "C", "C", "C", "C", "C", "C", "C", "C", "C", "C", "C", "C", "C", "C", "C", "C", "C", "C", "C", "C", "C", "C", "C", "C", "C", "C", "C", "C", "C", "C", "C", "C", "C", "C", "C", "C", "C", "C", "C", "C", "C", "C", "C", "C", "C", "C", "C", "C", "C", "C", "C", "C", "C", "C", "C", "C", "C", "C", "C", "C", "C", "C", "C", "C", "C", "C", "C", "C", "C", "C", "C", "C", "C", "C", "C", "C", "C", "C", "C", "C", "C", "C", "C", "C", "C", "Sc", "Sc", "Sc", "Sc", "Se", "Se", "Se", "Se", "Sc", "Sc", "Sc", "Sc", "Se", "Se", "Se", "Se", "Sc", "Sc", "Sc", "Sc", "Se", "Se", "Se", "Se"], "cartesian_positions_angstrom": [[-2.511, 5.083, -11.905], [-4.455, 1.449, -11.859], [-0.574, 1.446, -11.856], [-6.295, 5.03, -11.82], [-2.513, 2.688, -10.396], [-4.376, 6.239, -10.248], [-0.655, 6.243, -10.248], [-6.291, 2.686, -10.205], [-0.838, 3.791, -8.471], [-4.19, 3.788, -8.472], [-6.292, 0.211, -8.434], [-2.516, 0.624, -8.418], [-1.247, 1.839, -6.965], [-3.785, 1.841, -6.966], [-2.515, 2.694, -6.943], [-2.515, 6.15, -6.898], [-7.539, 6.153, -6.878], [-6.293, 5.399, -6.805], [-1.25, 5.36, -6.882], [-6.293, 1.808, -6.925], [-3.78, 5.358, -6.881], [-5.044, 6.151, -6.88], [-7.528, 2.637, -6.88], [-5.058, 2.637, -6.88], [-1.26, 0.888, -5.697], [-3.777, 0.89, -5.698], [-6.291, 4.398, -5.668], [-7.553, 0.036, -5.682], [-2.52, 0.018, -5.687], [-6.294, 0.901, -5.666], [-2.515, 3.565, -5.662], [-5.036, 0.035, -5.684], [-1.253, 4.423, -5.657], [-7.548, 3.546, -5.655], [-5.036, 3.543, -5.654], [-3.779, 4.421, -5.654], [-6.297, 5.351, -4.411], [-2.519, 2.662, -4.407], [-3.775, 1.782, -4.413], [-1.262, 1.782, -4.413], [-0.008, 6.231, -4.416], [-5.034, 6.233, -4.418], [-1.265, 5.342, -4.41], [-6.296, 1.78, -4.397], [-7.556, 2.662, -4.395], [-5.034, 2.66, -4.393], [-3.775, 5.345, -4.41], [-2.519, 6.235, -4.412], [0.0, 0.0, -3.147], [-1.259, 4.451, -3.147], [0.0, 3.561, -3.147], [-1.259, 0.89, -3.147], [-5.036, 0.0, -3.147], [-6.294, 4.451, -3.147], [-5.036, 3.561, -3.147], [-6.294, 0.89, -3.147], [-2.518, 0.0, -3.147], [-3.777, 4.451, -3.147], [-2.518, 3.561, -3.147], [-3.777, 0.89, -3.147], [-6.294, 1.78, -1.888], [0.0, 6.231, -1.888], [-6.294, 5.341, -1.888], [0.0, 2.67, -1.888], [-3.777, 1.78, -1.888], [-5.036, 6.231, -1.888], [-3.777, 5.341, -1.888], [-5.036, 2.67, -1.888], [-1.259, 1.78, -1.888], [-2.518, 6.231, -1.888], [-1.259, 5.341, -1.888], [-2.518, 2.67, -1.888], [-5.036, 3.561, -0.629], [-6.294, 0.89, -0.629], [-5.036, 0.0, -0.629], [-6.294, 4.451, -0.629], [-2.518, 3.561, -0.629], [-3.777, 0.89, -0.629], [-2.518, 0.0, -0.629], [-3.777, 4.451, -0.629], [0.0, 3.561, -0.629], [-1.259, 0.89, -0.629], [0.0, 0.0, -0.629], [-1.259, 4.451, -0.629], [-3.777, 5.341, 0.629], [-5.036, 2.67, 0.629], [-3.777, 1.78, 0.629], [-5.036, 6.231, 0.629], [-1.259, 5.341, 0.629], [-2.518, 2.67, 0.629], [-1.259, 1.78, 0.629], [-2.518, 6.231, 0.629], [-6.294, 5.341, 0.629], [-7.553, 2.67, 0.629], [-6.294, 1.78, 0.629], [-7.553, 6.231, 0.629], [-2.518, 0.0, 1.888], [-3.777, 4.451, 1.888], [-2.518, 3.561, 1.888], [-3.777, 0.89, 1.888], [0.0, 0.0, 1.888], [-1.259, 4.451, 1.888], [0.0, 3.561, 1.888], [-1.259, 0.89, 1.888], [-5.036, 0.0, 1.888], [-6.294, 4.451, 1.888], [-5.036, 3.561, 1.888], [-6.294, 0.89, 1.888], [-1.259, 1.78, 3.147], [-2.518, 6.231, 3.147], [-1.259, 5.341, 3.147], [-2.518, 2.67, 3.147], [-6.294, 1.78, 3.147], [-7.553, 6.231, 3.147], [-6.294, 5.341, 3.147], [-7.553, 2.67, 3.147], [-3.777, 1.78, 3.147], [-5.036, 6.231, 3.147], [-3.777, 5.341, 3.147], [-5.036, 2.67, 3.147], [-5.033, 3.565, 4.406], [-3.773, 4.447, 4.4], [-5.026, 0.006, 4.402], [-6.287, 0.885, 4.399], [-2.516, 3.558, 4.404], [-1.258, 0.881, 4.406], [-1.258, 4.445, 4.408], [-7.548, 7.124, 4.402], [-0.002, 3.562, 4.415], [-2.512, -0.004, 4.416], [-3.767, 0.887, 4.418], [-6.294, 4.445, 4.413], [-3.785, 5.338, 5.66], [-6.296, 1.774, 5.661], [-5.04, 2.654, 5.674], [-5.038, 6.221, 5.673], [-1.259, 1.785, 5.674], [-1.256, 5.353, 5.674], [-2.521, 6.196, 5.677], [-2.513, 2.661, 5.666], [-3.777, 1.808, 5.672], [-7.551, 6.224, 5.662], [-6.293, 5.362, 5.67], [-7.555, 2.638, 5.674], [-5.043, 0.056, 6.873], [-5.028, 3.616, 6.872], [-2.522, 0.038, 6.886], [-6.296, 0.852, 6.908], [-7.55, 0.026, 6.905], [-2.52, 3.586, 6.908], [-7.548, 3.603, 6.886], [-1.266, 4.391, 6.897], [-3.774, 4.415, 6.907], [-1.254, 0.828, 6.9], [-3.774, 0.846, 6.925], [-6.295, 4.41, 6.927], [-2.355, 2.029, 8.449], [-6.117, 2.448, 8.429], [-3.963, 6.005, 8.43], [-0.168, 5.591, 8.449], [-4.115, 3.433, 10.246], [-5.967, 6.998, 10.242], [-0.384, 3.362, 10.317], [-2.144, 6.92, 10.316], [-5.986, 4.611, 11.849], [-4.092, 1.049, 11.844], [-0.285, 1.037, 11.884], [-2.246, 4.604, 11.885], [-5.974, 2.3, 13.369], [-4.109, 5.868, 13.367], [-2.207, 2.28, 13.363], [-0.321, 5.837, 13.371], [-2.204, 7.098, 14.912], [-0.338, 3.525, 14.919], [-5.99, 7.098, 14.909], [-4.082, 3.538, 14.903], [-0.311, 1.211, 16.462], [-5.985, 4.746, 16.44], [-4.106, 1.22, 16.457], [-2.211, 4.807, 16.448]]}}], "notes_on_the_results": {"notes": ["the search could add or remove atoms at the chemical potentials given, as if from a reservoir, and the interface energy includes what that gained; had the two crystals been their only source, with pure elements left over, the same cells would give 4.48 J/m², or less if those elements reacted in turn"]}, "run_times": ["structure search with the learned potential PET-MAD (180 atoms): 879 s on 16 vCPUs (AMD EPYC).", "r²SCAN relaxation in our DFT code (180 atoms): 620 s on 16 vCPUs (Intel Xeon).", "r²SCAN single point in our DFT code (180 atoms): 417 s on 16 vCPUs (Intel Xeon)."]}